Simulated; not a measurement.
{"material": "amorphous SnTiO₄ on GaN", "family": "amorphous insulators on GaN and silicon carbide", "design": {"channel": "GaN", "host": "Ti", "guest": "Sn", "share": 0.5, "nitrogen": 0}, "what": "one periodic stack of amorphous SnTiO₄ and GaN(0001), with two interfaces", "formula": "Ga120Sn19Ti19H18N120O85", "method": "Quenched from the melt with the learned potential PET-MAD, and partly relaxed in r²SCAN with the channel's inner planes held. The barriers use this stack's line-up, HSE06 edges for the channel, and dielectric-dependent PBE0 edges for the vibrating glass. The channel is two mirrored halves, whose backs are capped with hydrogen and face each other across a gap.", "check_against_measurements": {"summary": "Barriers for holes were compared with 18 photoemission values from three groups, mostly of simple oxides on GaN. A change of insulator within one group's values was 0.63 eV off, against 1.03 eV for predicting no change, but among the metal oxides alone it was hardly better than predicting no change. Barriers for electrons failed the same check (1.6 eV off, no better than no change), and oxynitrides, the interface's own dipole and the other properties are unchecked.", "properties": {"barrier for holes": {"bar": "missed, with an error in a change of 0.63 eV, where 0.5 was allowed and predicting no change gives 1.03", "least_change_taken_as_resolved": "0.65 eV"}}, "failed": {"barrier for electrons": "an error in a change of 1.63 eV, against a bar of 0.50 and 1.60 for predicting no change"}}, "known_limit": "Against 12 measured cases on GaN and SiC, ten of this method's conduction edges were within about 0.8 eV, as often high as low. MgO's was about 3 eV too low, and that of an oxide of Al and Ti 1.5 eV too high. So a change in the barrier for electrons between insulators was no better than predicting none.", "caveats": ["By our own rule, a cell is partly crystallised if its cations' strongest Bragg peak is over half a perfect crystal's. Glassy ones have 0.15 to 0.4 of it, and some lie between.", "The hybrid's gaps of these glasses can miss those of real films by about 2 eV either way. Silica's is 9.9 eV against a measured 8.9 (Afanas'ev and Stesmans, 2000), and MgO's barriers on GaN are 2.3 eV for holes and 0.1 for electrons, against a measured 1.2 and 2.8 (Supardan and colleagues, 2019)."], "against_photoemission": "This very pair wasn't compared. In the check's TiO₂ on GaN, the insulator's conduction edge over the channel's valence edge is 0.53 eV above one group's measured value, and the barrier for holes is 0.34 eV above one group's measured value. This design may miss by another amount.", "quench_ps": 14.1, "partly_crystallised": false, "strongest_bragg_peak_of_the_cations": 0.344, "barriers_ev": {"electrons": -0.164, "holes": 1.491}, "r2scan_gap_at_one_k_point_ev": 1.996, "largest_force_left_ev_angstrom": 0.084, "structure_from_learned_potential": {"lattice_angstrom": [[9.567, 5.524, 0.0], [-9.567, 5.524, 0.0], [0.0, 0.0, 46.063]], "sites_fractional": [["Ga", 0.0017, 0.4997, 0.6089], ["Ga", 0.1668, 0.8337, 0.6091], ["Ga", 0.0006, 0.0002, 0.6092], ["Ga", 0.1674, 0.3333, 0.6075], ["Ga", 0.3355, 0.6659, 0.6116], ["Ga", 0.3341, 0.1668, 0.6068], ["Ga", 0.5004, 0.4986, 0.6073], ["Ga", 0.6661, 0.8331, 0.6103], ["Ga", 0.502, 0.0008, 0.6082], ["Ga", 0.6674, 0.3323, 0.6104], ["Ga", 0.8341, 0.6656, 0.6091], ["Ga", 0.8353, 0.1636, 0.6106], ["N", 0.1705, 0.6683, 0.5959], ["N", 0.3327, 0.9984, 0.5947], ["N", 0.167, 0.1665, 0.5941], ["N", 0.3349, 0.5015, 0.5948], ["N", 0.4983, 0.8321, 0.5957], ["N", 0.5028, 0.3329, 0.5943], ["N", 0.6681, 0.6657, 0.5953], ["N", 0.8332, 0.9968, 0.5952], ["N", 0.6705, 0.1683, 0.5956], ["N", 0.8336, 0.498, 0.5956], ["N", 0.9992, 0.8322, 0.5953], ["N", 0.0001, 0.3331, 0.5951], ["Ga", 0.1679, 0.6671, 0.5534], ["Ga", 0.3331, 0.9993, 0.5526], ["Ga", 0.1663, 0.1665, 0.5523], ["Ga", 0.3335, 0.5008, 0.5527], ["Ga", 0.4995, 0.8326, 0.5533], ["Ga", 0.5009, 0.3334, 0.5524], ["Ga", 0.6674, 0.6672, 0.553], ["Ga", 0.8332, 0.9996, 0.5532], ["Ga", 0.6679, 0.1675, 0.5533], ["Ga", 0.8331, 0.4994, 0.5532], ["Ga", 0.9998, 0.8333, 0.553], ["Ga", 0.9994, 0.3329, 0.553], ["N", 0.0, 0.5, 0.5388], ["N", 0.1667, 0.8333, 0.5388], ["N", 0.0, 0.0, 0.5388], ["N", 0.1667, 0.3333, 0.5388], ["N", 0.3333, 0.6667, 0.5388], ["N", 0.3333, 0.1667, 0.5388], ["N", 0.5, 0.5, 0.5388], ["N", 0.6667, 0.8333, 0.5388], ["N", 0.5, 0.0, 0.5388], ["N", 0.6667, 0.3333, 0.5388], ["N", 0.8333, 0.6667, 0.5388], ["N", 0.8333, 0.1667, 0.5388], ["Ga", 0.0, 0.5, 0.4963], ["Ga", 0.1667, 0.8333, 0.4963], ["Ga", 0.0, 0.0, 0.4963], ["Ga", 0.1667, 0.3333, 0.4963], ["Ga", 0.3333, 0.6667, 0.4963], ["Ga", 0.3333, 0.1667, 0.4963], ["Ga", 0.5, 0.5, 0.4963], ["Ga", 0.6667, 0.8333, 0.4963], ["Ga", 0.5, 0.0, 0.4963], ["Ga", 0.6667, 0.3333, 0.4963], ["Ga", 0.8333, 0.6667, 0.4963], ["Ga", 0.8333, 0.1667, 0.4963], ["N", 0.1667, 0.6667, 0.4825], ["N", 0.3333, 1.0, 0.4825], ["N", 0.1667, 0.1667, 0.4825], ["N", 0.3333, 0.5, 0.4825], ["N", 0.5, 0.8333, 0.4825], ["N", 0.5, 0.3333, 0.4825], ["N", 0.6667, 0.6667, 0.4825], ["N", 0.8333, 1.0, 0.4825], ["N", 0.6667, 0.1667, 0.4825], ["N", 0.8333, 0.5, 0.4825], ["N", 0.0, 0.8333, 0.4825], ["N", 1.0, 0.3333, 0.4825], ["Ga", 0.1667, 0.6667, 0.44], ["Ga", 0.3333, 1.0, 0.44], ["Ga", 0.1667, 0.1667, 0.44], ["Ga", 0.3333, 0.5, 0.44], ["Ga", 0.5, 0.8333, 0.44], ["Ga", 0.5, 0.3333, 0.44], ["Ga", 0.6667, 0.6667, 0.44], ["Ga", 0.8333, 1.0, 0.44], ["Ga", 0.6667, 0.1667, 0.44], ["Ga", 0.8333, 0.5, 0.44], ["Ga", 0.0, 0.8333, 0.44], ["Ga", 1.0, 0.3333, 0.44], ["N", 0.0, 0.5, 0.4261], ["N", 0.1667, 0.8333, 0.4261], ["N", 0.0, 0.0, 0.4261], ["N", 0.1667, 0.3333, 0.4261], ["N", 0.3333, 0.6667, 0.4261], ["N", 0.3333, 0.1667, 0.4261], ["N", 0.5, 0.5, 0.4261], ["N", 0.6667, 0.8333, 0.4261], ["N", 0.5, 0.0, 0.4261], ["N", 0.6667, 0.3333, 0.4261], ["N", 0.8333, 0.6667, 0.4261], ["N", 0.8333, 0.1667, 0.4261], ["Ga", 0.0, 0.5, 0.3836], ["Ga", 0.1667, 0.8333, 0.3836], ["Ga", 0.0, 0.0, 0.3836], ["Ga", 0.1667, 0.3333, 0.3836], ["Ga", 0.3333, 0.6667, 0.3836], ["Ga", 0.3333, 0.1667, 0.3836], ["Ga", 0.5, 0.5, 0.3836], ["Ga", 0.6667, 0.8333, 0.3836], ["Ga", 0.5, 0.0, 0.3836], ["Ga", 0.6667, 0.3333, 0.3836], ["Ga", 0.8333, 0.6667, 0.3836], ["Ga", 0.8333, 0.1667, 0.3836], ["N", 0.1667, 0.6667, 0.3697], ["N", 0.3333, 1.0, 0.3697], ["N", 0.1667, 0.1667, 0.3697], ["N", 0.3333, 0.5, 0.3697], ["N", 0.5, 0.8333, 0.3697], ["N", 0.5, 0.3333, 0.3697], ["N", 0.6667, 0.6667, 0.3697], ["N", 0.8333, 1.0, 0.3697], ["N", 0.6667, 0.1667, 0.3697], ["N", 0.8333, 0.5, 0.3697], ["N", 0.0, 0.8333, 0.3697], ["N", 1.0, 0.3333, 0.3697], ["H", 0.3333, 1.0, 0.3475], ["H", 0.1667, 0.1667, 0.3475], ["H", 0.3333, 0.5, 0.3475], ["H", 0.5, 0.8333, 0.3475], ["H", 0.6667, 0.6667, 0.3475], ["H", 0.6667, 0.1667, 0.3475], ["H", 0.8333, 0.5, 0.3475], ["H", 0.0, 0.8333, 0.3475], ["H", 1.0, 0.3333, 0.3475], ["Ga", 0.0009, 0.507, 0.9982], ["Ga", 0.1669, 0.8404, 0.0013], ["Ga", 0.9977, 0.0018, 0.0014], ["Ga", 0.1616, 0.3313, 0.9998], ["Ga", 0.3319, 0.6682, 0.9976], ["Ga", 0.3328, 0.1695, 0.9995], ["Ga", 0.5007, 0.5003, 0.9988], ["Ga", 0.6637, 0.8327, 0.0015], ["Ga", 0.4968, 0.9971, 0.0019], ["Ga", 0.6705, 0.3355, 0.9972], ["Ga", 0.8337, 0.6701, 0.0001], ["Ga", 0.828, 0.1653, 0.0016], ["N", 0.166, 0.6707, 0.0134], ["N", 0.3337, 0.0041, 0.0145], ["N", 0.1652, 0.1672, 0.0146], ["N", 0.331, 0.4983, 0.0123], ["N", 0.4959, 0.8288, 0.015], ["N", 0.5035, 0.3342, 0.0125], ["N", 0.6659, 0.6661, 0.0141], ["N", 0.8319, 0.0006, 0.0152], ["N", 0.663, 0.1682, 0.0141], ["N", 0.833, 0.5026, 0.0131], ["N", 0.9981, 0.8363, 0.0151], ["N", 0.9958, 0.3382, 0.0133], ["Ga", 0.1668, 0.6668, 0.0557], ["Ga", 0.3333, 0.0008, 0.0565], ["Ga", 0.1668, 0.1668, 0.0564], ["Ga", 0.3334, 0.5001, 0.0553], ["Ga", 0.4989, 0.8318, 0.0566], ["Ga", 0.5012, 0.3336, 0.0553], ["Ga", 0.6667, 0.6662, 0.0562], ["Ga", 0.8333, 0.9999, 0.0569], ["Ga", 0.6661, 0.1676, 0.0562], ["Ga", 0.8333, 0.5, 0.0556], ["Ga", 0.9995, 0.8335, 0.0568], ["Ga", 0.9997, 0.3347, 0.0559], ["N", 0.0, 0.5, 0.0703], ["N", 0.1667, 0.8333, 0.0703], ["N", 0.0, 0.0, 0.0703], ["N", 0.1667, 0.3333, 0.0703], ["N", 0.3333, 0.6667, 0.0703], ["N", 0.3333, 0.1667, 0.0703], ["N", 0.5, 0.5, 0.0703], ["N", 0.6667, 0.8333, 0.0703], ["N", 0.5, 0.0, 0.0703], ["N", 0.6667, 0.3333, 0.0703], ["N", 0.8333, 0.6667, 0.0703], ["N", 0.8333, 0.1667, 0.0703], ["Ga", 0.0, 0.5, 0.1128], ["Ga", 0.1667, 0.8333, 0.1128], ["Ga", 0.0, 0.0, 0.1128], ["Ga", 0.1667, 0.3333, 0.1128], ["Ga", 0.3333, 0.6667, 0.1128], ["Ga", 0.3333, 0.1667, 0.1128], ["Ga", 0.5, 0.5, 0.1128], ["Ga", 0.6667, 0.8333, 0.1128], ["Ga", 0.5, 0.0, 0.1128], ["Ga", 0.6667, 0.3333, 0.1128], ["Ga", 0.8333, 0.6667, 0.1128], ["Ga", 0.8333, 0.1667, 0.1128], ["N", 0.1667, 0.6667, 0.1267], ["N", 0.3333, 1.0, 0.1267], ["N", 0.1667, 0.1667, 0.1267], ["N", 0.3333, 0.5, 0.1267], ["N", 0.5, 0.8333, 0.1267], ["N", 0.5, 0.3333, 0.1267], ["N", 0.6667, 0.6667, 0.1267], ["N", 0.8333, 1.0, 0.1267], ["N", 0.6667, 0.1667, 0.1267], ["N", 0.8333, 0.5, 0.1267], ["N", 0.0, 0.8333, 0.1267], ["N", 1.0, 0.3333, 0.1267], ["Ga", 0.1667, 0.6667, 0.1691], ["Ga", 0.3333, 1.0, 0.1691], ["Ga", 0.1667, 0.1667, 0.1691], ["Ga", 0.3333, 0.5, 0.1691], ["Ga", 0.5, 0.8333, 0.1691], ["Ga", 0.5, 0.3333, 0.1691], ["Ga", 0.6667, 0.6667, 0.1691], ["Ga", 0.8333, 1.0, 0.1691], ["Ga", 0.6667, 0.1667, 0.1691], ["Ga", 0.8333, 0.5, 0.1691], ["Ga", 0.0, 0.8333, 0.1691], ["Ga", 1.0, 0.3333, 0.1691], ["N", 0.0, 0.5, 0.183], ["N", 0.1667, 0.8333, 0.183], ["N", 0.0, 0.0, 0.183], ["N", 0.1667, 0.3333, 0.183], ["N", 0.3333, 0.6667, 0.183], ["N", 0.3333, 0.1667, 0.183], ["N", 0.5, 0.5, 0.183], ["N", 0.6667, 0.8333, 0.183], ["N", 0.5, 0.0, 0.183], ["N", 0.6667, 0.3333, 0.183], ["N", 0.8333, 0.6667, 0.183], ["N", 0.8333, 0.1667, 0.183], ["Ga", 0.0, 0.5, 0.2255], ["Ga", 0.1667, 0.8333, 0.2255], ["Ga", 0.0, 0.0, 0.2255], ["Ga", 0.1667, 0.3333, 0.2255], ["Ga", 0.3333, 0.6667, 0.2255], ["Ga", 0.3333, 0.1667, 0.2255], ["Ga", 0.5, 0.5, 0.2255], ["Ga", 0.6667, 0.8333, 0.2255], ["Ga", 0.5, 0.0, 0.2255], ["Ga", 0.6667, 0.3333, 0.2255], ["Ga", 0.8333, 0.6667, 0.2255], ["Ga", 0.8333, 0.1667, 0.2255], ["N", 0.1667, 0.6667, 0.2394], ["N", 0.3333, 1.0, 0.2394], ["N", 0.1667, 0.1667, 0.2394], ["N", 0.3333, 0.5, 0.2394], ["N", 0.5, 0.8333, 0.2394], ["N", 0.5, 0.3333, 0.2394], ["N", 0.6667, 0.6667, 0.2394], ["N", 0.8333, 1.0, 0.2394], ["N", 0.6667, 0.1667, 0.2394], ["N", 0.8333, 0.5, 0.2394], ["N", 0.0, 0.8333, 0.2394], ["N", 1.0, 0.3333, 0.2394], ["H", 0.3333, 1.0, 0.2616], ["H", 0.1667, 0.1667, 0.2616], ["H", 0.3333, 0.5, 0.2616], ["H", 0.5, 0.8333, 0.2616], ["H", 0.6667, 0.6667, 0.2616], ["H", 0.6667, 0.1667, 0.2616], ["H", 0.8333, 0.5, 0.2616], ["H", 0.0, 0.8333, 0.2616], ["H", 1.0, 0.3333, 0.2616], ["O", 0.2935, 0.8846, 0.8558], ["O", 0.0185, 0.8657, 0.9147], ["O", 0.5806, 0.1395, 0.7084], ["Ti", 0.9447, 0.9138, 0.7312], ["Sn", 0.5133, 0.1864, 0.8978], ["Ti", 0.0358, 0.709, 0.9381], ["O", 0.8362, 0.6446, 0.6497], ["O", 0.5862, 0.4737, 0.805], ["Ti", 0.1451, 0.4927, 0.6763], ["O", 0.2265, 0.6167, 0.832], ["O", 0.3222, 0.182, 0.9602], ["O", 0.2325, 0.8768, 0.8031], ["Sn", 0.8873, 0.5922, 0.7435], ["Sn", 0.4773, 0.7648, 0.7825], ["O", 0.6701, 0.6833, 0.9107], ["O", 0.9509, 0.2251, 0.8672], ["O", 0.6462, 0.333, 0.6512], ["Ti", 0.8502, 0.5357, 0.8688], ["O", 0.5128, 0.3599, 0.9045], ["O", 0.9956, 0.5403, 0.9574], ["O", 0.1507, 0.8674, 0.9621], ["O", 0.0036, 0.6027, 0.805], ["O", 0.1477, 0.842, 0.6493], ["O", 0.4935, 0.9181, 0.8112], ["Sn", 0.3115, 0.6704, 0.9179], ["O", 0.3397, 0.1716, 0.6471], ["O", 0.1312, 0.6214, 0.6977], ["Sn", 0.8158, 0.8236, 0.9373], ["Sn", 0.9782, 0.1443, 0.6752], ["Sn", 0.3286, 0.3285, 0.6704], ["O", 0.3328, 0.6416, 0.652], ["O", 0.0297, 0.0204, 0.6487], ["O", 0.1241, 0.9995, 0.7566], ["Ti", 0.845, 0.3982, 0.9293], ["O", 0.5079, 0.8245, 0.911], ["O", 0.8628, 0.6982, 0.9602], ["Ti", 0.163, 0.884, 0.8807], ["Ti", 0.1664, 0.9982, 0.6748], ["Sn", 0.1419, 0.36, 0.894], ["O", 0.0382, 0.8551, 0.6991], ["O", 0.306, 0.0467, 0.9047], ["O", 0.7971, 0.1235, 0.9622], ["Ti", 0.6178, 0.9726, 0.9384], ["O", 0.983, 0.0846, 0.8134], ["Sn", 0.7842, 0.0201, 0.7929], ["O", 0.7392, 0.5879, 0.8541], ["O", 0.8849, 0.986, 0.7041], ["O", 0.5926, 0.3127, 0.7583], ["O", 0.0933, 0.1627, 0.9087], ["O", 0.9548, 0.3134, 0.9209], ["O", 0.3192, 0.4829, 0.6959], ["O", 0.2933, 0.643, 0.9596], ["O", 0.8425, 0.1525, 0.6493], ["Ti", 0.4661, 0.3158, 0.7872], ["O", 0.1307, 0.0011, 0.8596], ["O", 0.6157, 0.6296, 0.6971], ["O", 0.0636, 0.3793, 0.8003], ["Ti", 0.5177, 0.5099, 0.9217], ["O", 0.6748, 0.8101, 0.8009], ["O", 0.3563, 0.8156, 0.7569], ["O", 0.6284, 0.9561, 0.7601], ["O", 0.8387, 0.8945, 0.8633], ["Ti", 0.6737, 0.86, 0.8804], ["Ti", 0.5081, 0.9579, 0.7317], ["O", 0.0244, 0.5235, 0.6485], ["Sn", 0.0094, 0.674, 0.6744], ["Ti", 0.4173, 0.0091, 0.8268], ["Ti", 0.9529, 0.1622, 0.9405], ["Sn", 0.6201, 0.6393, 0.8285], ["O", 0.1873, 0.765, 0.9136], ["O", 0.5268, 0.5056, 0.9596], ["O", 0.6711, 1.0, 0.8618], ["O", 0.7801, 0.1847, 0.8102], ["O", 0.3882, 0.0403, 0.7459], ["O", 0.1697, 0.1651, 0.6919], ["Ti", 0.9193, 0.4108, 0.8002], ["Ti", 0.2252, 0.8868, 0.7634], ["O", 0.6531, 0.8198, 0.6489], ["O", 0.6673, 0.8349, 0.962], ["O", 0.2125, 0.3215, 0.8563], ["O", 0.1607, 0.544, 0.8905], ["O", 0.4957, 0.4859, 0.6479], ["O", 0.1729, 0.3366, 0.6476], ["Sn", 0.2394, 0.4442, 0.8225], ["O", 0.5422, 0.1484, 0.8559], ["O", 0.4259, 0.1555, 0.805], ["O", 0.7189, 0.3449, 0.9576], ["O", 0.4524, 0.6275, 0.7512], ["O", 0.6224, 0.1123, 0.9161], ["O", 0.3317, 0.0472, 0.6917], ["O", 0.8647, 0.4278, 0.7635], ["O", 0.8916, 0.5719, 0.9108], ["Sn", 0.0072, 0.0811, 0.8575], ["O", 0.9107, 0.0322, 0.7604], ["O", 0.4961, 0.8436, 0.7038], ["O", 0.3446, 0.4936, 0.9131], ["O", 0.7523, 0.3414, 0.8894], ["O", 0.0269, 0.3316, 0.6927], ["O", 0.5031, 0.0298, 0.6474], ["Sn", 0.1097, 0.1598, 0.776], ["O", 0.837, 0.5419, 0.7013], ["Ti", 0.5044, 0.1519, 0.6711], ["Sn", 0.6661, 0.5081, 0.6748], ["Sn", 0.7594, 0.205, 0.8563], ["O", 0.4929, 0.9629, 0.9633], ["O", 0.4947, 0.3286, 0.6944], ["Sn", 0.3152, 0.4433, 0.7388], ["O", 0.0287, 0.701, 0.8615], ["O", 0.7967, 0.9792, 0.9166], ["O", 0.3698, 0.2969, 0.7478], ["O", 0.5515, 0.7004, 0.861], ["O", 0.0839, 0.7344, 0.7492], ["O", 0.1246, 0.3056, 0.7483], ["O", 0.9844, 0.002, 0.9596], ["Sn", 0.5102, 0.7073, 0.6772], ["Sn", 0.1715, 0.0445, 0.9364], ["O", 0.2808, 0.3053, 0.7986], ["Ti", 0.1445, 0.715, 0.8291], ["Ti", 0.4782, 0.2183, 0.7301], ["O", 0.0952, 0.2755, 0.9628], ["O", 0.4275, 0.5941, 0.8091], ["O", 0.8497, 0.4062, 0.8398], ["O", 0.8319, 0.7375, 0.7446]]}, "structure_after_r2scan": {"lattice_angstrom": [[9.567, 5.524, 0.0], [-9.567, 5.524, 0.0], [0.0, 0.0, 46.063]], "sites_fractional": [["Ga", 0.0026, 0.4993, 0.6088], ["Ga", 0.1679, 0.8335, 0.6089], ["Ga", 0.0016, 0.9997, 0.6093], ["Ga", 0.1685, 0.3329, 0.6074], ["Ga", 0.3359, 0.6651, 0.6114], ["Ga", 0.3352, 0.1665, 0.6068], ["Ga", 0.5012, 0.4981, 0.6072], ["Ga", 0.6668, 0.8324, 0.6102], ["Ga", 0.5026, 0.0005, 0.6081], ["Ga", 0.6686, 0.332, 0.6102], ["Ga", 0.8351, 0.6653, 0.609], ["Ga", 0.8362, 0.1632, 0.6107], ["N", 0.1711, 0.668, 0.5959], ["N", 0.3336, 0.9984, 0.5948], ["N", 0.168, 0.1661, 0.5943], ["N", 0.3358, 0.5012, 0.5949], ["N", 0.4989, 0.8317, 0.5958], ["N", 0.5038, 0.3326, 0.5944], ["N", 0.6689, 0.6653, 0.5955], ["N", 0.8342, 0.9966, 0.5954], ["N", 0.6715, 0.1679, 0.5958], ["N", 0.8347, 0.4979, 0.5957], ["N", 0.0002, 0.8319, 0.5954], ["N", 0.0011, 0.3326, 0.5953], ["Ga", 0.168, 0.6671, 0.5533], ["Ga", 0.3332, 0.9994, 0.5525], ["Ga", 0.1664, 0.1664, 0.5523], ["Ga", 0.3336, 0.5008, 0.5526], ["Ga", 0.4995, 0.8326, 0.5533], ["Ga", 0.5011, 0.3334, 0.5524], ["Ga", 0.6675, 0.6672, 0.553], ["Ga", 0.8333, 0.9996, 0.5532], ["Ga", 0.668, 0.1675, 0.5533], ["Ga", 0.8332, 0.4994, 0.5531], ["Ga", 0.9998, 0.8334, 0.5529], ["Ga", 0.9995, 0.3329, 0.553], ["N", 0.0, 0.5, 0.5388], ["N", 0.1667, 0.8333, 0.5388], ["N", 0.0, 0.0, 0.5388], ["N", 0.1667, 0.3333, 0.5388], ["N", 0.3333, 0.6667, 0.5388], ["N", 0.3333, 0.1667, 0.5388], ["N", 0.5, 0.5, 0.5388], ["N", 0.6667, 0.8333, 0.5388], ["N", 0.5, 0.0, 0.5388], ["N", 0.6667, 0.3333, 0.5388], ["N", 0.8333, 0.6667, 0.5388], ["N", 0.8333, 0.1667, 0.5388], ["Ga", 0.0, 0.5, 0.4963], ["Ga", 0.1667, 0.8333, 0.4963], ["Ga", 0.0, 0.0, 0.4963], ["Ga", 0.1667, 0.3333, 0.4963], ["Ga", 0.3333, 0.6667, 0.4963], ["Ga", 0.3333, 0.1667, 0.4963], ["Ga", 0.5, 0.5, 0.4963], ["Ga", 0.6667, 0.8333, 0.4963], ["Ga", 0.5, 0.0, 0.4963], ["Ga", 0.6667, 0.3333, 0.4963], ["Ga", 0.8333, 0.6667, 0.4963], ["Ga", 0.8333, 0.1667, 0.4963], ["N", 0.1667, 0.6667, 0.4825], ["N", 0.3333, 1.0, 0.4825], ["N", 0.1667, 0.1667, 0.4825], ["N", 0.3333, 0.5, 0.4825], ["N", 0.5, 0.8333, 0.4825], ["N", 0.5, 0.3333, 0.4825], ["N", 0.6667, 0.6667, 0.4825], ["N", 0.8333, 1.0, 0.4825], ["N", 0.6667, 0.1667, 0.4825], ["N", 0.8333, 0.5, 0.4825], ["N", 0.0, 0.8333, 0.4825], ["N", 1.0, 0.3333, 0.4825], ["Ga", 0.1667, 0.6667, 0.44], ["Ga", 0.3333, 1.0, 0.44], ["Ga", 0.1667, 0.1667, 0.44], ["Ga", 0.3333, 0.5, 0.44], ["Ga", 0.5, 0.8333, 0.44], ["Ga", 0.5, 0.3333, 0.44], ["Ga", 0.6667, 0.6667, 0.44], ["Ga", 0.8333, 1.0, 0.44], ["Ga", 0.6667, 0.1667, 0.44], ["Ga", 0.8333, 0.5, 0.44], ["Ga", 0.0, 0.8333, 0.44], ["Ga", 1.0, 0.3333, 0.44], ["N", 0.0, 0.5, 0.4261], ["N", 0.1667, 0.8333, 0.4261], ["N", 0.0, 0.0, 0.4261], ["N", 0.1667, 0.3333, 0.4261], ["N", 0.3333, 0.6667, 0.4261], ["N", 0.3333, 0.1667, 0.4261], ["N", 0.5, 0.5, 0.4261], ["N", 0.6667, 0.8333, 0.4261], ["N", 0.5, 0.0, 0.4261], ["N", 0.6667, 0.3333, 0.4261], ["N", 0.8333, 0.6667, 0.4261], ["N", 0.8333, 0.1667, 0.4261], ["Ga", 0.0, 0.5, 0.3836], ["Ga", 0.1667, 0.8333, 0.3836], ["Ga", 0.0, 0.0, 0.3836], ["Ga", 0.1667, 0.3333, 0.3836], ["Ga", 0.3333, 0.6667, 0.3836], ["Ga", 0.3333, 0.1667, 0.3836], ["Ga", 0.5, 0.5, 0.3836], ["Ga", 0.6667, 0.8333, 0.3836], ["Ga", 0.5, 0.0, 0.3836], ["Ga", 0.6667, 0.3333, 0.3836], ["Ga", 0.8333, 0.6667, 0.3836], ["Ga", 0.8333, 0.1667, 0.3836], ["N", 0.1667, 0.6667, 0.3697], ["N", 0.3333, 1.0, 0.3697], ["N", 0.1667, 0.1667, 0.3697], ["N", 0.3333, 0.5, 0.3697], ["N", 0.5, 0.8333, 0.3697], ["N", 0.5, 0.3333, 0.3697], ["N", 0.6667, 0.6667, 0.3697], ["N", 0.8333, 1.0, 0.3697], ["N", 0.6667, 0.1667, 0.3697], ["N", 0.8333, 0.5, 0.3697], ["N", 0.0, 0.8333, 0.3697], ["N", 1.0, 0.3333, 0.3697], ["H", 0.3333, 1.0, 0.3475], ["H", 0.1667, 0.1667, 0.3475], ["H", 0.3333, 0.5, 0.3475], ["H", 0.5, 0.8333, 0.3475], ["H", 0.6667, 0.6667, 0.3475], ["H", 0.6667, 0.1667, 0.3475], ["H", 0.8333, 0.5, 0.3475], ["H", 0.0, 0.8333, 0.3475], ["H", 1.0, 0.3333, 0.3475], ["Ga", 0.0006, 0.5067, 0.9985], ["Ga", 0.1664, 0.84, 0.0014], ["Ga", 0.9973, 0.0018, 0.0016], ["Ga", 0.1606, 0.3306, 0.9997], ["Ga", 0.3308, 0.6673, 0.9978], ["Ga", 0.3327, 0.1695, 0.9996], ["Ga", 0.5004, 0.5001, 0.9988], ["Ga", 0.6631, 0.8324, 0.0016], ["Ga", 0.4964, 0.9969, 0.0021], ["Ga", 0.6705, 0.3356, 0.9974], ["Ga", 0.8334, 0.6697, 0.0002], ["Ga", 0.8277, 0.1649, 0.0018], ["N", 0.1656, 0.6705, 0.0133], ["N", 0.3332, 0.0038, 0.0144], ["N", 0.165, 0.1671, 0.0144], ["N", 0.3305, 0.4978, 0.0121], ["N", 0.4953, 0.8285, 0.0149], ["N", 0.5034, 0.3342, 0.0124], ["N", 0.6657, 0.6659, 0.014], ["N", 0.8316, 0.0005, 0.0152], ["N", 0.663, 0.1681, 0.014], ["N", 0.8331, 0.5024, 0.013], ["N", 0.9979, 0.8362, 0.015], ["N", 0.9955, 0.3374, 0.0131], ["Ga", 0.1667, 0.6669, 0.0558], ["Ga", 0.3333, 0.0008, 0.0565], ["Ga", 0.1667, 0.1668, 0.0565], ["Ga", 0.3333, 0.5, 0.0553], ["Ga", 0.4989, 0.8318, 0.0566], ["Ga", 0.5011, 0.3335, 0.0554], ["Ga", 0.6667, 0.6662, 0.0562], ["Ga", 0.8333, 0.9999, 0.057], ["Ga", 0.6661, 0.1676, 0.0563], ["Ga", 0.8332, 0.5, 0.0557], ["Ga", 0.9995, 0.8335, 0.0568], ["Ga", 0.9997, 0.3346, 0.056], ["N", 0.0, 0.5, 0.0703], ["N", 0.1667, 0.8333, 0.0703], ["N", 0.0, 0.0, 0.0703], ["N", 0.1667, 0.3333, 0.0703], ["N", 0.3333, 0.6667, 0.0703], ["N", 0.3333, 0.1667, 0.0703], ["N", 0.5, 0.5, 0.0703], ["N", 0.6667, 0.8333, 0.0703], ["N", 0.5, 0.0, 0.0703], ["N", 0.6667, 0.3333, 0.0703], ["N", 0.8333, 0.6667, 0.0703], ["N", 0.8333, 0.1667, 0.0703], ["Ga", 0.0, 0.5, 0.1128], ["Ga", 0.1667, 0.8333, 0.1128], ["Ga", 0.0, 0.0, 0.1128], ["Ga", 0.1667, 0.3333, 0.1128], ["Ga", 0.3333, 0.6667, 0.1128], ["Ga", 0.3333, 0.1667, 0.1128], ["Ga", 0.5, 0.5, 0.1128], ["Ga", 0.6667, 0.8333, 0.1128], ["Ga", 0.5, 0.0, 0.1128], ["Ga", 0.6667, 0.3333, 0.1128], ["Ga", 0.8333, 0.6667, 0.1128], ["Ga", 0.8333, 0.1667, 0.1128], ["N", 0.1667, 0.6667, 0.1267], ["N", 0.3333, 1.0, 0.1267], ["N", 0.1667, 0.1667, 0.1267], ["N", 0.3333, 0.5, 0.1267], ["N", 0.5, 0.8333, 0.1267], ["N", 0.5, 0.3333, 0.1267], ["N", 0.6667, 0.6667, 0.1267], ["N", 0.8333, 1.0, 0.1267], ["N", 0.6667, 0.1667, 0.1267], ["N", 0.8333, 0.5, 0.1267], ["N", 0.0, 0.8333, 0.1267], ["N", 1.0, 0.3333, 0.1267], ["Ga", 0.1667, 0.6667, 0.1691], ["Ga", 0.3333, 1.0, 0.1691], ["Ga", 0.1667, 0.1667, 0.1691], ["Ga", 0.3333, 0.5, 0.1691], ["Ga", 0.5, 0.8333, 0.1691], ["Ga", 0.5, 0.3333, 0.1691], ["Ga", 0.6667, 0.6667, 0.1691], ["Ga", 0.8333, 1.0, 0.1691], ["Ga", 0.6667, 0.1667, 0.1691], ["Ga", 0.8333, 0.5, 0.1691], ["Ga", 0.0, 0.8333, 0.1691], ["Ga", 1.0, 0.3333, 0.1691], ["N", 0.0, 0.5, 0.183], ["N", 0.1667, 0.8333, 0.183], ["N", 0.0, 0.0, 0.183], ["N", 0.1667, 0.3333, 0.183], ["N", 0.3333, 0.6667, 0.183], ["N", 0.3333, 0.1667, 0.183], ["N", 0.5, 0.5, 0.183], ["N", 0.6667, 0.8333, 0.183], ["N", 0.5, 0.0, 0.183], ["N", 0.6667, 0.3333, 0.183], ["N", 0.8333, 0.6667, 0.183], ["N", 0.8333, 0.1667, 0.183], ["Ga", 0.0, 0.5, 0.2255], ["Ga", 0.1667, 0.8333, 0.2255], ["Ga", 0.0, 0.0, 0.2255], ["Ga", 0.1667, 0.3333, 0.2255], ["Ga", 0.3333, 0.6667, 0.2255], ["Ga", 0.3333, 0.1667, 0.2255], ["Ga", 0.5, 0.5, 0.2255], ["Ga", 0.6667, 0.8333, 0.2255], ["Ga", 0.5, 0.0, 0.2255], ["Ga", 0.6667, 0.3333, 0.2255], ["Ga", 0.8333, 0.6667, 0.2255], ["Ga", 0.8333, 0.1667, 0.2255], ["N", 0.1667, 0.6667, 0.2394], ["N", 0.3333, 1.0, 0.2394], ["N", 0.1667, 0.1667, 0.2394], ["N", 0.3333, 0.5, 0.2394], ["N", 0.5, 0.8333, 0.2394], ["N", 0.5, 0.3333, 0.2394], ["N", 0.6667, 0.6667, 0.2394], ["N", 0.8333, 1.0, 0.2394], ["N", 0.6667, 0.1667, 0.2394], ["N", 0.8333, 0.5, 0.2394], ["N", 0.0, 0.8333, 0.2394], ["N", 1.0, 0.3333, 0.2394], ["H", 0.3333, 1.0, 0.2616], ["H", 0.1667, 0.1667, 0.2616], ["H", 0.3333, 0.5, 0.2616], ["H", 0.5, 0.8333, 0.2616], ["H", 0.6667, 0.6667, 0.2616], ["H", 0.6667, 0.1667, 0.2616], ["H", 0.8333, 0.5, 0.2616], ["H", 0.0, 0.8333, 0.2616], ["H", 1.0, 0.3333, 0.2616], ["O", 0.2925, 0.8811, 0.856], ["O", 0.018, 0.8641, 0.9147], ["O", 0.5824, 0.1378, 0.7084], ["Ti", 0.9486, 0.9126, 0.7314], ["Sn", 0.5134, 0.1853, 0.898], ["Ti", 0.034, 0.7056, 0.9381], ["O", 0.8379, 0.6434, 0.6498], ["O", 0.5857, 0.4717, 0.8053], ["Ti", 0.1476, 0.4932, 0.6762], ["O", 0.2262, 0.6133, 0.8326], ["O", 0.3212, 0.1781, 0.9602], ["O", 0.2321, 0.8733, 0.8032], ["Sn", 0.8906, 0.5906, 0.7434], ["Sn", 0.4795, 0.7627, 0.7824], ["O", 0.6693, 0.6823, 0.9109], ["O", 0.9524, 0.2254, 0.8666], ["O", 0.6479, 0.3318, 0.6512], ["Ti", 0.8505, 0.5345, 0.8687], ["O", 0.5123, 0.3584, 0.9043], ["O", 0.9949, 0.5388, 0.9574], ["O", 0.1499, 0.8645, 0.9619], ["O", 0.0027, 0.5979, 0.8052], ["O", 0.1492, 0.8414, 0.6494], ["O", 0.4927, 0.9138, 0.8113], ["Sn", 0.3111, 0.6691, 0.9178], ["O", 0.3424, 0.1718, 0.6473], ["O", 0.1322, 0.6214, 0.6975], ["Sn", 0.8151, 0.8224, 0.9374], ["Sn", 0.9813, 0.1445, 0.6752], ["Sn", 0.3311, 0.3279, 0.6702], ["O", 0.3336, 0.6399, 0.652], ["O", 0.0317, 0.0198, 0.6489], ["O", 0.1251, 0.9971, 0.7567], ["Ti", 0.8435, 0.3956, 0.9293], ["O", 0.5072, 0.8242, 0.9109], ["O", 0.8621, 0.6969, 0.9601], ["Ti", 0.1631, 0.8821, 0.8809], ["Ti", 0.169, 0.9974, 0.675], ["Sn", 0.1413, 0.3589, 0.8941], ["O", 0.0421, 0.8539, 0.6994], ["O", 0.3064, 0.0458, 0.9048], ["O", 0.7996, 0.1246, 0.9621], ["Ti", 0.6171, 0.9709, 0.9384], ["O", 0.9833, 0.0805, 0.8139], ["Sn", 0.7862, 0.0176, 0.793], ["O", 0.7396, 0.5869, 0.8539], ["O", 0.8905, 0.9868, 0.7044], ["O", 0.5943, 0.3085, 0.7594], ["O", 0.0916, 0.1603, 0.9081], ["O", 0.9537, 0.3116, 0.9206], ["O", 0.3232, 0.4825, 0.6961], ["O", 0.2953, 0.6463, 0.9595], ["O", 0.8456, 0.1528, 0.6495], ["Ti", 0.467, 0.3129, 0.7875], ["O", 0.1319, 0.0003, 0.8596], ["O", 0.6205, 0.6306, 0.697], ["O", 0.0626, 0.3765, 0.8006], ["Ti", 0.5167, 0.5086, 0.9216], ["O", 0.6767, 0.8078, 0.801], ["O", 0.3586, 0.8138, 0.757], ["O", 0.6307, 0.9542, 0.7602], ["O", 0.8398, 0.8918, 0.8636], ["Ti", 0.6751, 0.858, 0.8805], ["Ti", 0.5106, 0.9562, 0.7316], ["O", 0.0257, 0.5229, 0.6486], ["Sn", 0.0109, 0.6733, 0.6742], ["Ti", 0.4165, 0.005, 0.827], ["Ti", 0.9542, 0.1621, 0.9406], ["Sn", 0.6195, 0.6377, 0.8286], ["O", 0.1861, 0.7636, 0.9132], ["O", 0.5252, 0.5049, 0.9595], ["O", 0.6734, 0.9992, 0.862], ["O", 0.7807, 0.1813, 0.8102], ["O", 0.3919, 0.0394, 0.7462], ["O", 0.1731, 0.1651, 0.6919], ["Ti", 0.9171, 0.4058, 0.8001], ["Ti", 0.2285, 0.8848, 0.7635], ["O", 0.6531, 0.8201, 0.6489], ["O", 0.6683, 0.8361, 0.962], ["O", 0.2162, 0.3234, 0.8567], ["O", 0.1574, 0.5417, 0.8909], ["O", 0.4976, 0.4853, 0.6481], ["O", 0.176, 0.3362, 0.6477], ["Sn", 0.2394, 0.4416, 0.8226], ["O", 0.5409, 0.1441, 0.8561], ["O", 0.4227, 0.1509, 0.8052], ["O", 0.7172, 0.3446, 0.9574], ["O", 0.4525, 0.624, 0.7513], ["O", 0.6237, 0.1125, 0.9159], ["O", 0.3342, 0.0473, 0.6921], ["O", 0.8666, 0.4255, 0.7629], ["O", 0.8907, 0.5697, 0.9106], ["Sn", 0.0077, 0.0794, 0.8584], ["O", 0.9125, 0.031, 0.7607], ["O", 0.4978, 0.8407, 0.7039], ["O", 0.3437, 0.4925, 0.913], ["O", 0.7526, 0.34, 0.8892], ["O", 0.0312, 0.332, 0.6928], ["O", 0.5027, 0.0279, 0.6475], ["Sn", 0.1105, 0.1563, 0.7765], ["O", 0.8398, 0.5416, 0.7012], ["Ti", 0.5066, 0.1513, 0.6711], ["Sn", 0.6683, 0.5072, 0.6747], ["Sn", 0.7598, 0.2033, 0.8564], ["O", 0.4949, 0.9644, 0.9634], ["O", 0.4976, 0.3282, 0.6945], ["Sn", 0.3163, 0.4397, 0.739], ["O", 0.0285, 0.6986, 0.8614], ["O", 0.7956, 0.9769, 0.9164], ["O", 0.3736, 0.2959, 0.7481], ["O", 0.5512, 0.6973, 0.8612], ["O", 0.0868, 0.7312, 0.7495], ["O", 0.1268, 0.3025, 0.7488], ["O", 0.9846, 0.0016, 0.9595], ["Sn", 0.5117, 0.7041, 0.677], ["Sn", 0.1707, 0.0413, 0.9366], ["O", 0.2807, 0.3028, 0.7989], ["Ti", 0.1435, 0.7111, 0.8291], ["Ti", 0.4826, 0.2173, 0.7304], ["O", 0.0987, 0.2768, 0.9622], ["O", 0.4275, 0.593, 0.8092], ["O", 0.8475, 0.4031, 0.8396], ["O", 0.8353, 0.7355, 0.7448]]}, "definitions": "The barrier for holes is the channel's valence edge less the insulator's, and that for electrons is the insulator's conduction edge less the channel's. By our own rule, the glass's valence edge passes over one filled level for every 20 anions, which in oxides usually puts it 0.2 to 0.7 eV under the highest, and with nitrogen can put it further. Its conduction edge passes over up to as many empty levels that are spread over fewer than ten atoms.", "run_times": ["r²SCAN and HSE06 on the channel's crystal (4 atoms): 11 s on 16 vCPUs (Intel Xeon).", "melt, quench and vibrations of the glass with PET-MAD, 6 runs (108 atoms): 1,410 to 3,450 s each on 4 vCPUs (AMD EPYC).", "r²SCAN relaxation of the glass in the DFT code, 6 runs (108 atoms): 297 to 1,171 s each on 16 vCPUs (Intel Xeon).", "levels of the glass in the DFT code, once with HSE06 and twice with dielectric-dependent PBE0, 6 runs (108 atoms): 498 to 1,029 s each on 16 vCPUs (Intel Xeon).", "melt and quench of the insulator on the channel with PET-MAD, 10 runs (291 atoms): 561 to 1,327 s each on 16 vCPUs (AMD EPYC, Intel Xeon).", "r²SCAN relaxation of the stack in the DFT code, 10 runs (381 atoms): 349 to 1,211 s each on 16 vCPUs (Intel Xeon)."]}